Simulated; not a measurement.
{"property": "binding energies and charge levels of a defect pair", "host": "zinc-blende ZnSe", "formula": "ZnSe", "space_group": "F-43m", "defect": "Al on a site of Zn next to a vacancy of Zn", "symbol": "Al_Zn–v_Zn", "method": "The defects' values and the gaps are calculated by DFT, and not measured. The main ones are the hybrid HSE06's, with r²SCAN's beside them where those were obtained. The program is the DFT code, a plane-wave PAW code, at 420 eV, with one mean-value k-point in each supercell. In every functional the cell is held at r²SCAN's lattice, and the host's sites and the distances between them are r²SCAN's. At each charge r²SCAN relaxed many starts in the small cell (sites, bonds made or broken, spins and random moves), and the best of those in the main cell. HSE06 then relaxed the best few at the charges that might be stable, with further starts where a carrier might settle on one atom. Charged cells have Kumagai and Oba's correction (Phys. Rev. B 89, 195205), by our own code, with the static permittivity. Band edges are the perfect crystal's in the same functional, a hybrid's from a coarse mesh plus r²SCAN's change to a fine one, and they aren't shifted to the measured gap. As a check of the size, r²SCAN's lowest structures were relaxed again in the large cell. There is no spin–orbit coupling, dispersion term or vibrational energy. Each run's spin is collinear and fixed. Open shells with no net spin were tried only on dangling bonds in a covalent crystal, or where some moments had turned over by themselves. Holes on separate anions were mostly tried only with parallel spins, so their net spin is undecided.", "known_error": "Against 60 measured levels of pairs, most of them in Si and none a deep one in an oxide, this method's HSE06 missed by 0.09 eV on average and by at most 0.42, so close levels or spins may be in the wrong order, and 14 of the 60 came out metastable or at or beyond a band's edge. Against 18 measured binding energies HSE06 missed by 0.21 eV on average and by at most 0.74, nearly always binding too strongly. Other functionals' values weren't checked against measurements. Levels in wide-gap oxides and nitrides are probably less sure, since they move with the share of exact exchange. The large cell moved about 95% of r²SCAN's levels and bindings by 0.09 eV or less, though it tends to move a layered host's further. Searching 61 defects again, with three times the random moves, found a lower state in HSE06 for 5 of them, by 0.2 to 0.5 eV, and at 7 of 183 stable charges.", "definitions": "The two parts are nearest neighbours of their kinds of site, and an interstitial lies beside its partner or on an atom beside it. A binding energy is the separate parts' energy less the pair's, so it's positive where they attract. At a fixed charge the parts share it in the cheapest way that their counted states allow, which may leave a hole (h⁺) or an electron (e⁻) to the crystal. At a given Fermi level each has its own stable charge, and electrons come and go at that level. A neutral defect is the lowest of its neutral state and its charged ones with their carriers given to the crystal, at the band's edge or self-trapped. Each charge has the lowest sites, shape and spin that were found for it, so a level may join states on unlike sites. Levels are thermodynamic. Stable charges, structures and unlabelled values are HSE06's. A level at or just beyond an edge is of a localised state, and may lie inside the real gap, above all where HSE06's is too narrow. Another functional's values are for the same charges, from its own valence band, and may lie outside its own gap. They're left out where no such state was obtained in it, or its lowest isn't counted. A state isn't counted if a carrier has over 30% of its weight spread on the far half of the atoms, so shallow, hydrogen-like levels are missing, and such a donor or acceptor shows as charged across the gap. Nor is one in which the host breaks down at an extreme charge, by joining its anions with more holes than the parts bring or by further atoms leaving their sites, though most that have a milder charge's shape do count, as do most pairs with v_O at +2. Such states weren't searched in full. A state's energy is its cell's less the perfect cell's, with its electrons exchanged at the valence band's top and no reservoir for its atoms. Its nearest atoms are in Å from its middle. An atom's moment is the spin in its share of the cell, which can be a neighbour's dangling bond's. A small v is a vacancy.", "notes_with_values_in_HSE06_unless_they_name_another_method": ["Some of these results are doubtful; see the notes after them."], "band_gap_eV": {"HSE06": 2.42, "r2SCAN": 1.87}, "binding_energies": {"at_fixed_charge": [{"reaction": "Al_Zn(+1) + v_Zn(0) → Al_Zn–v_Zn(+1)", "binding_eV": {"HSE06": 0.28}}, {"reaction": "Al_Zn(+1) + v_Zn(-1) → Al_Zn–v_Zn(0)", "binding_eV": {"HSE06": 0.55, "r2SCAN": 0.56, "r2SCAN_in_the_large_cell": 0.54}}, {"reaction": "Al_Zn(+1) + v_Zn(-2) → Al_Zn–v_Zn(-1)", "binding_eV": {"HSE06": 0.85, "r2SCAN": 0.82, "r2SCAN_in_the_large_cell": 0.81}}], "by_fermi_level_in_HSE06": [{"fermi_level": "the valence band's top", "reaction": "Al_Zn(+1) + v_Zn(+1) + e⁻ → Al_Zn–v_Zn(+1)", "doubt": "Undecided, since in HSE06 it would move by -0.5 eV with the rearranged states that aren't counted.", "binding_eV": {"HSE06": 0.23}}, {"fermi_level": "mid-gap", "reaction": "Al_Zn(+1) + v_Zn(-2) → Al_Zn–v_Zn(-1)", "binding_eV": {"HSE06": 0.85}}, {"fermi_level": "the conduction band's bottom", "reaction": "Al_Zn(+1) + v_Zn(-2) → Al_Zn–v_Zn(-1)", "binding_eV": {"HSE06": 0.85}}], "between_neutral_defects_in_HSE06": {"binding_eV": {"HSE06": 2.37}, "with_their_carriers_in_the_crystal": ["Al_Zn(+1)"]}, "further_apart_in_r2SCAN": {"charge": -1, "about": "Some pairings beyond nearest neighbours, on the nearest pair's kinds of site, each relaxed once at its spin, with no search. A negative energy means that it's bound more strongly.", "pairings": [{"sites_apart_Å": 5.67, "energy_above_the_nearest_pair_eV": {"r2SCAN": 0.23}}]}}, "stable_charges_in_HSE06": [1, 0, -1], "charge_transition_levels": [{"transition": "(+1/0)", "above_valence_band_eV": {"HSE06": 0.32}, "below_conduction_band_in_HSE06_eV": 2.09}, {"transition": "(0/-1)", "above_valence_band_eV": {"HSE06": 0.38, "r2SCAN": 0.2, "r2SCAN_in_the_large_cell": 0.19}, "below_conduction_band_in_HSE06_eV": 2.04}], "parts_alone": {"Al_Zn": {"stable_charges_in_HSE06": [1], "charge_transition_levels": []}, "v_Zn": {"stable_charges_in_HSE06": [1, 0, -1, -2], "charge_transition_levels": [{"transition": "(+1/0)", "above_valence_band_eV": {"HSE06": 0.05, "r2SCAN": -0.33}, "below_conduction_band_in_HSE06_eV": 2.36}, {"transition": "(0/-1)", "above_valence_band_eV": {"HSE06": 0.6, "r2SCAN": 0.21, "r2SCAN_in_the_large_cell": 0.19}, "below_conduction_band_in_HSE06_eV": 1.82}, {"transition": "(-1/-2)", "above_valence_band_eV": {"HSE06": 0.67, "r2SCAN": 0.47, "r2SCAN_in_the_large_cell": 0.45}, "below_conduction_band_in_HSE06_eV": 1.75}]}}, "states": [{"method": "HSE06", "charge": 2, "stable_for_fermi_levels_eV": null, "net_spin_μB": 1, "structure": "One Al lies on a 4-fold site of Zn, with 4 Se at 2.37 to 2.46 Å. A 4-fold site of Zn is empty, 4.01 Å from the Al. Of the host's other atoms, these have drawn together: Se–Se from 4.01 to 2.41 Å. Of the host's other atoms, these have drawn apart: Zn–Se from 2.45 to 3.68 Å and Se–Zn from 2.45 to 3.78 Å. Its largest moments, in μB, are 0.32 on Se and 0.24 on Se.", "energy_eV": {"HSE06": 6102.756}, "of_which_Kumagai_Oba_correction_eV": 0.331}, {"method": "HSE06", "charge": 1, "stable_for_fermi_levels_eV": [0.0, 0.32], "net_spin_μB": 0, "structure": "One Al lies on a 4-fold site of Zn, with 4 Se at 2.35 to 2.43 Å. A 4-fold site of Zn is empty, 3.97 Å from the Al. Of the host's other atoms, these have drawn together: Se–Se from 4.01 to 2.40 Å. Of the host's other atoms, these have drawn apart: Zn–Se from 2.45 to 3.66 Å and Zn–Se from 2.45 to 3.65 Å.", "energy_eV": {"HSE06": 6102.245}, "of_which_Kumagai_Oba_correction_eV": 0.06, "nearest_atoms": ["Al -0.04 -1.40 1.40", "Se 1.54 0.56 -2.26", "Se 1.54 2.26 -0.56", "Se -1.31 2.73 -2.73", "Se -1.29 0.00 0.00", "Se -1.35 -2.83 2.83", "Se 1.44 -0.04 2.77", "Se 1.44 -2.77 0.04"], "next_state_found": {"method": "HSE06", "higher_by_eV": {"HSE06": 0.27}, "net_spin_μB": 2, "structure": "One Al lies on a 4-fold site of Zn, with 4 Se at 2.36 to 2.42 Å. A 4-fold site of Zn is empty, 3.96 Å from the Al. Its largest moments, in μB, are 0.51 on Se, 0.37 on Se and 0.36 on Se."}}, {"method": "HSE06", "charge": 0, "stable_for_fermi_levels_eV": [0.32, 0.38], "net_spin_μB": 1, "structure": "One Al lies on a 4-fold site of Zn, with 4 Se at 2.35 to 2.42 Å. A 4-fold site of Zn is empty, 3.95 Å from the Al. Its largest moments, in μB, are 0.60 on Se.", "energy_eV": {"HSE06": 6102.57}, "of_which_Kumagai_Oba_correction_eV": 0, "nearest_atoms": ["Al 0.03 -1.40 -1.40", "Se -1.29 0.13 2.74", "Se -1.29 2.76 0.13", "Se 1.28 0.01 0.01", "Se -1.41 -2.80 -0.04", "Se -1.41 -0.04 -2.80", "Se 1.36 -2.83 -2.83", "Se 1.39 2.86 2.85"]}, {"method": "HSE06", "charge": -1, "stable_for_fermi_levels_eV": [0.38, 2.42], "net_spin_μB": 0, "structure": "One Al lies on a 4-fold site of Zn, with 4 Se at 2.35 to 2.43 Å. A 4-fold site of Zn is empty, 3.96 Å from the Al.", "energy_eV": {"HSE06": 6102.948}, "of_which_Kumagai_Oba_correction_eV": 0.175, "nearest_atoms": ["Al 0.03 -1.40 -1.40", "Se -1.33 0.09 2.72", "Se -1.34 2.72 0.09", "Se 1.29 2.71 2.71", "Se 1.27 0.01 0.01", "Se -1.41 -2.80 -0.05", "Se -1.41 -0.05 -2.80", "Se 1.36 -2.83 -2.83"]}], "search": {"charges_tried": [-3, -2, -1, 0, 1, 2, 3], "r2SCAN_relaxations_in_the_small_cell": 399, "r2SCAN_relaxations_in_the_main_cell": 29, "HSE06_relaxations": 16}, "host_crystal": {"lattice": "relaxed in r²SCAN", "primitive_cell_Å": ["2.8330 -2.8330 0.0000", "-2.8330 0.0000 -2.8330", "2.8330 2.8330 0.0000"], "atoms_Å": ["Zn 0.0000 0.0000 0.0000", "Se 1.4165 -1.4165 -1.4165"], "static_permittivity_in_r2SCAN_xx_yy_zz": [9.5, 9.5, 9.5], "supercells": {"small": {"atoms": 64, "nearest_image_Å": 11.3}, "main": {"atoms": 216, "nearest_image_Å": 17.0, "matrix": [[-3, 0, 3], [-3, 0, -3], [-3, -6, -3]], "k_point": [0.23, -0.23, -0.25]}, "large": {"atoms": 440, "nearest_image_Å": 23.7}}}, "notes_on_the_results": {"notes_with_values_in_HSE06_unless_they_name_another_method": ["Al_Zn–v_Zn(+1) has more bonds between the host's anions than at -1, so its further holes may be held by the rearranged host as much as by the defect.", "v_Zn(+1) has more bonds between the host's anions than at -2, so its further holes may be held by the rearranged host as much as by the defect.", "v_Zn(+2) has a state in which atoms of the host have joined or left their sites to take the further holes, which isn't counted. It would lie under the less positive charges for a Fermi level below 0.29 eV."]}, "run_times": ["search of many r²SCAN relaxations, four at a time, in the small cell, 12 runs (63 to 64 atoms): 859 to 2,385 s each on 16 vCPUs (AMD EPYC).", "r²SCAN relaxation, in the main cell: 73 s on 32 vCPUs (AMD EPYC).", "r²SCAN relaxation, in the main cell, 30 runs: 7 to 18 s each on one H100.", "HSE06 band edges, in the primitive cell (2 atoms): 11 s on 32 vCPUs (AMD EPYC).", "r²SCAN band edges, in the primitive cell, 2 runs (2 atoms): 5 to 31 s each on 32 vCPUs (AMD EPYC).", "HSE06 relaxation, in the main cell, 17 runs: 16 to 105 s each on one H100.", "r²SCAN relaxation, in the large cell, 4 runs: 13 to 59 s each on one H100."]}